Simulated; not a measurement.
{"what": "The passage of one HF molecule from the gas through graphene with a trivacancy.", "series": ["Gases through graphene with a trivacancy (the gas changes)", "HF through openings in graphene (the opening changes)"], "method": "Plane-wave PAW DFT in VASP 6.6.1, with Gaussian smearing of 0.05 eV, and a correction of the energy for the cell's dipole. Structures, and every value that names no other method, are from r²SCAN+rVV10 on a shifted 2×2 k-mesh, at its own lattice constant. Structures, paths and vibrations are on quicker settings (450 eV, coarser grids and softer datasets), and the values under energies are single points at 500 eV. At each minimum and top the next lower total moment was tried too. So was the next higher, if the free guest and the empty sheet have that much, if moments were opposed, or if the gap for turning a spin was under 1.2 eV. Where a low-lying state had two or more unpaired electrons on separate atoms, one start with those opposed was tried as well. The values of HSE06+D3(BJ), rev-vdW-DF2, RPBE+D3(0) are single points at those structures, from r²SCAN+rVV10's lowest spin state and any of another total within 0.4 eV, and not their own minima or saddles. D3 is added by the library dftd3, with no three-body term. Each value under energies includes the change that r²SCAN+rVV10 gave on a shifted 4×4 k-mesh. The periodic cell is neutral, with one guest, and the sheet free-standing, with no substrate or field. Spin is collinear, with no spin–orbit coupling. Energies are static, with no zero-point or thermal terms, except where they say so.", "search": "The learned potential PET-MAD-S 1.6 proposed the structures. It relaxed the gas from 36 random places and turns within the sheet, each at a fixed height and within 2.5 Å of the defect's middle, and from ten above it. From 0 of the lowest of those in which the gas and the sheet stayed whole, it pulled the gas out to both sides, which gave no whole way through. For its well, r²SCAN+rVV10 also relaxed the gas from just over that middle, in two turns. Minima were relaxed in r²SCAN+rVV10 with every atom free and the cell fixed. No way was tried on which the gas comes out in pieces or changes atoms with the sheet, and reactions weren't searched for, so a lower route or minimum may exist.", "lab_check": "This kind missed four of its five marks against measurements, in r²SCAN+rVV10, one of them only for want of two rates. The barriers out of bilayer silica's cage for Ar, Kr and Xe are 1% under, 11% over and 22% over those that we infer from release temperatures on Ru (Zhong et al., Adv. Funct. Mater. 29, 1806583), so their rise from Ar to Xe is 57% too steep. Ten wells on graphene are 19% deeper in all than values scaled from graphite's, and neon's twice as deep. Three wells' heights are within 4%. Of twelve measured limits on rates through perfect sheets, ten are met, and for two we have no rate. We found no measured barrier for a known vacancy, boundary or hole, so those are unchecked.", "known_errors": "The search can miss a lower path or minimum. Eight random cases were searched again, harder and from another seed: seven gave the same within 2 meV, and one a top 16% higher. In cells 1.8 times as large, three cases on graphene and h-BN had tops and wells within 7%. The other functionals are at the main one's lattice constant, so part of their spread is strain. In graphene and h-BN, RPBE gains about 0.8 eV for each Å by which the sheet's bonds lengthen in all, which can be most of a low barrier, and rev-vdW-DF2 a third of that. On the chalcogenides that turns the relaxations' noise into up to 0.01 eV, or all of helium's well. ", "definitions": "Energies count from the free, relaxed gas and the empty sheet, unless they say otherwise. The path runs from above the sheet to below it. A height is that of the gas's centre of mass over the sheet's middle plane, as that lies about the opening. A well is a minimum in which the gas is whole, and none of its atoms lies within 1.2 times their covalent radii's sum of one of the sheet's. A minimum that fails that test counts as bonded, but for a noble gas's. The energy that is simply called the well's is that of the lowest before the path's first hump, or where the faces are alike, of any deeper one after its last, whose mirror image would come first. One within the opening is any between the first and last humps, and can lie outside the sheet. The contacts are the shortest, and the tightest for the atoms' covalent radii, and needn't be whole shells. An element's widening is the mean move, away from the gas and within the sheet's plane, of its atom that is nearest to the gas and any up to 0.3 Å further. A tilt is the angle of the line from its F to its H from the upward normal.", "empty_sheet": {"cell": "C69", "lattice_constant_A": 2.456, "faces_are_alike": true, "widest_straight_channel_radius_to_the_nuclei_A": 1.9, "buckling_A": 0.0, "cell_moment_muB": {"r²SCAN+rVV10": 1.0, "HSE06+D3(BJ)": 1.0, "rev-vdW-DF2": 1.0, "RPBE+D3(0)": 1.0}, "about": "It was relaxed from the lowest form that an earlier search, in our DFT code, had found from starts near the plain cut. One whose atoms have hopped to other sites could be lower.", "largest_move_as_the_opening_relaxed_A": 0.47}, "free_gas": {"bonds_A": ["F–H 0.928"], "moment_muB": 0}, "outcome": "There is no barrier to give, as the learned potential found no way on which the gas came through whole and left the sheet's atoms in their places. DFT didn't test that. The search met a minimum in which the gas has broken, 2.20 eV under the free gas in r²SCAN+rVV10, which includes any change in the sheet's own form. The barrier to that wasn't calculated.", "energies": {"well_over_the_free_gas_eV": {"r²SCAN+rVV10": -0.241, "HSE06+D3(BJ)": -0.191, "rev-vdW-DF2": -0.202, "RPBE+D3(0)": -0.197}, "bonded_minimum_over_the_free_gas_eV": {"r²SCAN+rVV10": -2.2, "HSE06+D3(BJ)": -2.23, "rev-vdW-DF2": -1.77, "RPBE+D3(0)": -1.4}}, "agreement": {"well_over_the_free_gas": "The 4 functionals span 0.050 eV (21% of r²SCAN+rVV10's value), and agree on the sign."}, "well": {"height_A": 2.6, "from_the_axis_A": 0.68, "tilt_degrees": 144, "own_bonds_A": ["F–H 0.939"], "closest_contacts_A": ["H to C 2.21", "H to C 2.34"], "bader_charge_e": -0.04, "largest_move_of_a_sheet_atom_A": 0.01, "cell_moment_muB": {"r²SCAN+rVV10": 1.0, "HSE06+D3(BJ)": 1.0, "rev-vdW-DF2": 1.0, "RPBE+D3(0)": 1.0}}, "bonded_minimum": {"height_A": -0.71, "from_the_axis_A": 0.33, "tilt_degrees": 56, "own_bonds_A": ["F–H 2.074"], "closest_contacts_A": ["H to C 1.08", "F to C 1.35"], "bader_charge_e": -0.55, "largest_move_of_a_sheet_atom_A": 0.52, "sheet_bonds_opened": ["C–C from 1.83 to 2.67 Å"], "cell_moment_muB": {"r²SCAN+rVV10": 2.0, "HSE06+D3(BJ)": 2.0, "rev-vdW-DF2": 1.04, "RPBE+D3(0)": 0.99}}, "structures": {"about": "Cartesian positions in Å, from r²SCAN+rVV10, of the guest and then of 24 of the sheet's atoms about its way.", "cell": [[14.737, 0.0, 0.0], [-7.368, 12.762, 0.0], [0.0, 0.0, 14.0]], "empty": ["C -1.23 2.19 0.00", "C 0.00 1.60 0.00", "C -1.24 3.63 0.00", "C 2.44 -4.03 0.00", "C 1.39 -1.62 0.00", "C 2.46 -2.60 0.00", "C 2.37 -0.11 0.00", "C 3.69 -0.62 0.00", "C 1.23 2.19 0.00", "C 2.40 1.37 0.00", "C 0.00 4.33 0.00", "C 1.24 3.63 0.00", "C 3.74 -2.02 0.00", "C 4.91 0.11 0.00", "C 3.64 2.16 0.00", "C -3.69 -0.61 0.00", "C -3.74 -2.02 0.00", "C -2.46 -2.60 0.00", "C -2.38 -0.10 0.00", "C -3.65 2.17 0.00", "C -2.40 1.37 0.00", "C 0.00 -3.87 0.00", "C -1.39 -1.64 0.00", "C 0.00 -2.22 0.00"], "well": ["F 0.64 -0.15 2.64", "H 1.05 -0.52 1.88", "C -1.23 2.19 0.00", "C 0.00 1.60 -0.01", "C -1.24 3.63 0.00", "C 2.44 -4.03 0.00", "C 1.39 -1.63 0.00", "C 2.47 -2.60 0.01", "C 2.38 -0.10 -0.01", "C 3.69 -0.62 0.00", "C 1.23 2.19 -0.01", "C 2.40 1.37 -0.01", "C 0.00 4.33 0.00", "C 1.24 3.64 0.00", "C 3.74 -2.02 0.01", "C 4.91 0.11 0.00", "C 3.64 2.17 -0.01", "C -3.69 -0.61 0.00", "C -3.74 -2.02 0.00", "C -2.46 -2.60 0.00", "C -2.38 -0.10 0.00", "C -3.65 2.17 0.00", "C -2.40 1.37 0.00", "C 0.00 -3.87 0.00", "C -1.39 -1.64 0.00", "C -0.01 -2.23 -0.01"], "bonded_minimum": ["F -0.07 0.37 -0.87", "H -1.25 -0.89 0.28", "C -1.27 2.31 -0.36", "C -0.05 1.66 -0.47", "C -1.25 3.71 -0.17", "C 2.48 -4.09 0.08", "C 1.41 -1.80 0.09", "C 2.51 -2.66 0.10", "C 2.38 -0.11 0.04", "C 3.68 -0.63 0.09", "C 1.19 2.21 -0.18", "C 2.35 1.36 -0.05", "C 0.00 4.38 -0.08", "C 1.21 3.64 -0.06", "C 3.77 -2.03 0.10", "C 4.90 0.11 0.07", "C 3.61 2.16 0.01", "C -3.71 -0.55 -0.13", "C -3.66 -1.97 0.01", "C -2.40 -2.67 0.09", "C -2.60 0.23 -0.33", "C -3.73 2.30 -0.20", "C -2.51 1.60 -0.35", "C 0.06 -4.02 0.08", "C -1.18 -1.97 0.18", "C 0.10 -2.53 0.11"]}, "run_times": ["r²SCAN+rVV10 relaxations of the perfect sheet's unit in VASP, at eight lattice constants (2 atoms): 292 s on 8 vCPUs (AMD EPYC).", "r²SCAN+rVV10 relaxation in VASP, with any trials of other spin states, 5 runs (69 to 71 atoms): 5,136 to 19,920 s each on 16 vCPUs (AMD EPYC, Intel Xeon).", "r²SCAN+rVV10 relaxation in VASP, with any trials of other spin states (2 atoms): 159 s on 8 vCPUs (Intel Xeon).", "a search for resting places and paths, by the learned potential PET-MAD-S 1.6 (71 atoms): 292 s on 8 vCPUs (AMD EPYC).", "single points in VASP, with any trials of other spin states, by r²SCAN+rVV10, rev-vdW-DF2, RPBE+D3(0), 3 runs (69 to 71 atoms): 7,873 to 13,282 s each on 16 vCPUs (AMD EPYC).", "single points in VASP, with any trials of other spin states, by r²SCAN+rVV10, HSE06+D3(BJ), 3 runs (69 to 71 atoms): 7,727 to 8,970 s each on 32 vCPUs (Intel Xeon).", "the guest's vibrations by finite differences, in r²SCAN+rVV10, in VASP (2 atoms): 469 s on 8 vCPUs (AMD EPYC).", "single points in VASP, with any trials of other spin states, by r²SCAN+rVV10, rev-vdW-DF2, RPBE+D3(0) (2 atoms): 163 s on 8 vCPUs (AMD EPYC).", "single points in VASP, with any trials of other spin states, by r²SCAN+rVV10, HSE06+D3(BJ) (2 atoms): 154 s on 8 vCPUs (AMD EPYC).", "single points in VASP, with any trials of other spin states, by r²SCAN+rVV10 (2 atoms): 62 s on 8 vCPUs (AMD EPYC)."]}